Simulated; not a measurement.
{"formula": "Ba5Er2Al2ZrO13", "space_group": "P6_3/mmc", "property": "large polarons", "method": {"name": "r²SCAN, by Fröhlich's model and Feynman's solution of it, from the band masses, the Born charges and the vibrations at Γ", "program": "our DFT code", "known_error": "In our tests on six simple semiconductors and halides, the electrons' coupling lay within 20% of the value that follows from measurements in five (listed by Devreese, arXiv:cond-mat/0004497) and was half of it in CuCl (whose measured phonon we took from memory), and holes, edges of d or f bands and compounds of Pb, Bi or Po weren't tested; none of those tests used our PAW files with 4f in the core."}, "notes": ["The remaining notes are on the crystal's structure and ground state.", "Er is calculated as trivalent, with its 4f electrons held in the core, so their moment and levels are left out. Its PAW file is pslibrary's, regenerated with an added f projector that was set by agreement with VASP.", "The gap in r²SCAN is usually too narrow, but the 4f levels that are left out, above all Pr's and Tb's, can really lie inside a wide gap, and make the real one narrower still."], "values": {"electron_frohlich_coupling": null, "electron_polaron_binding_meV": null, "electron_polaron_mass_m_e": null, "hole_frohlich_coupling": null, "hole_polaron_binding_meV": null, "hole_polaron_mass_m_e": null, "mean_longitudinal_polar_phonon_meV": null}, "structure": {"cell": {"a": 5.951, "c": 24.916}, "sites": [["Ba", "2c", "1/3", "2/3", 0.25], ["Ba", "4e", 0, 0, 0.1374], ["Ba", "4f", "1/3", "2/3", 0.5417], ["Er", "4f", "1/3", "2/3", 0.1037], ["Al", "4f", "1/3", "2/3", 0.6808], ["Zr", "2a", 0, 0, 0], ["O", "2d", "1/3", "2/3", 0.75], ["O", "12k", 0.1627, 0.3254, 0.0503], ["O", "12k", 0.4949, 0.9898, 0.658]], "relaxed_in": "r²SCAN", "starting_structure": "a measured one from the Crystallography Open Database"}, "ground_state": {"method": "r²SCAN", "program": "our DFT code", "energy_above_hull_meV_per_atom": 10, "magnetic_order_without_4f_moments": "none"}, "notes_on_the_results": {"notes": ["A vibration at Γ is imaginary, at 110i cm⁻¹, so the crystal would distort. That vibration's kinetic energy is 93% O. The model can't be solved with that vibration. ε∞, which doesn't depend on the vibrations, is 3.60."]}, "run_times": {"this_property": ["Our DFT code, r²SCAN DFPT Γ-point phonons, permittivity and Born charges with their ground state (46 atoms, 50 k-points, 72-point k-mesh for the field's response in a reduced basis): 36 min on 32 vCPUs (Intel Xeon).", "Our DFT code, r²SCAN single point with band energies (46 atoms, 16 k-points, bands at 42 k-points): 26 s on 16 vCPUs (Intel Xeon).", "Together these used 20 vCPU-hours."]}}